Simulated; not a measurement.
{"property": "adsorption energy", "adsorbate": "Hf(OiPr)4", "adsorbate_name": "tetraisopropoxohafnium", "adsorbate_formula": "C12H28HfO4", "surface": "α-cristobalite SiO₂(101) with 4.9 single silanols per nm²", "series": ["Adsorption of compounds of Hf on α-cristobalite SiO₂(101) with 4.9 single silanols per nm², changing the ligands", "Adsorption of Hf(OiPr)4 on hydroxylated crystalline oxides, changing the oxide", "Adsorption of Hf(OiPr)4 on the metals, nitrides and oxides that meet in selective deposition, changing the surface"], "definition": "The energy of the slab with one adsorbate, less those of the relaxed clean slab and the free adsorbate, so that a negative one means binding. It has no zero-point, thermal or spin–orbit term.", "method": "Plane-wave PAW DFT, with a dipole correction and Gaussian smearing of 0.01 eV, extrapolated to none. r²SCAN+rVV10 relaxed the slabs at a cutoff of 570 eV with the Γ point. rev-vdW-DF2, RPBE-D3, HSE06-D3 and ωB97M-V are self-consistent single points on those structures, at 510 eV (570 for ωB97M-V). D3 is the dftd3 library's, with zero damping for RPBE and Becke–Johnson damping for HSE06. The free adsorbate is in a box, at Γ, relaxed from a conformer that the learned potential OrbMol chose. The DFT code's cutoffs are the middle of a smooth edge, and its single points have its search for lower electronic states. The slab's runs have no spin, and that with the adsorbate was tested for a magnetic state.", "slab": "The slab was cut from the bulk crystal, with two sheets of tetrahedra. Its lowest layers are held at the bulk's places, and their cut bonds are capped with H. Its top was annealed with the learned potential PET-MAD-S 1.6, and r²SCAN+rVV10 then chose among several forms. Its cell has 64 O, 32 Si and 16 H, and one adsorbate on one side, which is 0.61 per nm².", "search": "The learned potential PET-MAD with D3 and another learned potential proposed poses from 240 starts and 48 further moves. DFT took a few steps in 10 trials, and went on to relax 5. The search was for the whole molecule, and didn't look for its reactions, whose products may lie much lower. Starts were put in contact, so a barrier may lie between the gas and a structure here.", "known_errors": "Against 14 measured energies of small molecules on hydroxylated silica, r²SCAN+rVV10 failed our check. It missed them by 0.51 eV on average (95% of their mean), mostly binding too strongly, and changes between like cases by 0.30 eV (326%). The other methods' errors in the energies were 83% in rev-vdW-DF2, 78% in RPBE-D3, 101% in HSE06-D3 and 93% in ωB97M-V. All but one of those cases set a powder against the best site of a small patch of glass, which has deep hollows and strained Si. They leave out additions across a Si–O bond, by a rule made after the first results. On quartz, the one crystal, r²SCAN+rVV10's error was 5%. None of those adsorbates had Hf. In 76 adsorptions of molecules on silicon and, less often, its oxide and nitride, mostly weak ones, the mean differences from our values corrected to CCSD(T) were 8% (0.05 eV) for r²SCAN+rVV10, 10% for rev-vdW-DF2, 12% for ωB97M-V, 15% for RPBE-D3 and 17% for HSE06-D3. In 70 random cases, two searches that were at least as thorough as this one differed by over 0.05 eV in five (by up to 1.2 eV, or about 50%), and in a sixth only one of them found a minimum with the molecule whole. So a lower structure is missed in a few per cent or more. In 25 cases, 1.3 to 2 times the area moved the energy by 0.02 eV on average (1%), and 0.19 at most. In 27 cases on nine crystalline faces, a slab half as thick again moved it by 0.01 eV on average (1%) and 0.08 at most, but on rutile TiO₂(110) the thickness moved it by up to 0.3 eV (12%).", "notes": ["The energies count from a single molecule, but its vapour can be largely dimers or larger clusters, from which it would bind less strongly."], "adsorption_energy_eV": {"r²SCAN+rVV10": -1.69, "rev-vdW-DF2": -1.43, "RPBE-D3": -1.36, "HSE06-D3": -1.65, "ωB97M-V": -1.71}, "agreement": "The 5 functionals agree on the sign. They span 0.35 eV, or 21% of r²SCAN+rVV10's value.", "lower_product_from_another_start": {"about": "So in r²SCAN+rVV10 the whole adsorbate is at best metastable. The barrier to this wasn't calculated and may be high, and other products may lie lower.", "binding": "It has become C12H29HfO4 (with H from the slab, bonded to the surface's O). Within the slab 1 O–H bond opened.", "energy_from_the_same_zero_eV": {"r²SCAN+rVV10": -2.35, "rev-vdW-DF2": -1.98, "RPBE-D3": -1.82, "HSE06-D3": -2.23, "ωB97M-V": -2.43}}, "log10_of_the_desorption_rate_per_s": {"about": "Only an estimate, which takes the binding energy for the barrier. Its prefactor of 1e16 per second is assumed, and could be off by two or three powers of ten. Each 0.1 eV of error in the energy is about another, and r²SCAN+rVV10 mostly binds too strongly, so the true rate is probably higher, and may lie outside the range. A reaction may come first.", "150 °C": {"r²SCAN+rVV10": -4, "range_over_the_functionals": [-4, 0]}, "300 °C": {"r²SCAN+rVV10": 1, "range_over_the_functionals": [1, 4]}}, "in_r²SCAN+rVV10": {"geometry": {"about": "A bond here is a distance within 0.4 Å of the sum of two covalent radii, or 0.3 Å with H.", "binding": "Its Hf is bonded to 1 O of the surface. It accepts 2 hydrogen bonds.", "bonds_to_the_surface": {"adsorbate Hf (which had bonds to 4 O) to surface O (which had bonds to 1 H and 1 Si)": {"ang": [2.38], "bond_index_ICOBI": [0.23]}}, "hydrogen_bonds_ang": [{"surface O–H···O": 1.63}, {"surface O–H···O": 1.94}], "height_of_its_lowest_O_over_the_outermost_O_ang": 1.2, "its_most_changed_bonds_free_and_adsorbed_ang": {"Hf–O": [[1.919, 2.018], [1.922, 1.983], [1.92, 1.914], [1.92, 1.924]], "C–O": [[1.404, 1.433], [1.405, 1.432], [1.404, 1.409], [1.404, 1.407]]}, "largest_move_in_the_slab_but_for_H_ang": {"O": 0.24}, "shortest_distance_to_its_periodic_images_ang": 4.56}, "parts_of_the_energy_eV": {"straining_the_slab": 0.24, "straining_the_adsorbate": 0.46, "between_its_periodic_images_without_the_slab": -0.02, "joining_the_two_in_those_shapes": -2.37}, "rVV10's_term_within_the_whole_eV": -0.78, "bader_charges_e": {"net_on_the_adsorbate's_atoms": 0.06, "at_its_closest_bonds_before_and_after": {"adsorbate Hf (which had bonds to 4 O)": [2.64, 2.65], "surface O (which had bonds to 1 H and 1 Si)": [-1.45, -1.47]}}, "dipole_of_the_free_adsorbate_debye": 0.11, "shift_of_the_vacuum_level_on_adsorption_eV": -0.28, "other_relaxed_structures": [{"binding": "No atom of it is within bonding distance of the surface. It accepts 3 hydrogen bonds.", "energy_from_the_same_zero_eV": -1.49}], "structure": {"about": "In Å, from the slab's nearest atom, with z along the outward normal.", "cell_ang": [[12.857, 0.0, 0.0], [-2.052, 12.692, 0.0], [0.0, 0.0, 32.0]], "adsorbate": ["Hf 2.16 1.19 1.76", "C 1.57 5.13 1.73", "C 2.39 4.19 0.86", "C 3.83 4.09 1.35", "O 1.77 2.90 0.82", "H 2.01 6.13 1.72", "H 1.56 4.77 2.77", "H 0.55 5.21 1.38", "H 2.40 4.57 -0.17", "H 3.86 3.71 2.37", "H 4.30 5.07 1.32", "H 4.40 3.41 0.71", "C 5.29 -1.12 2.65", "C 5.30 0.38 2.39", "C 6.08 0.73 1.13", "O 3.97 0.84 2.29", "H 4.73 -1.35 3.56", "H 6.31 -1.49 2.77", "H 4.83 -1.64 1.81", "H 5.76 0.89 3.25", "H 6.09 1.81 0.97", "H 5.62 0.26 0.26", "H 7.11 0.38 1.21", "C -0.11 -2.50 1.15", "C 0.46 -1.41 2.03", "C 1.52 -1.95 2.97", "O 1.02 -0.38 1.21", "H 0.68 -2.92 0.53", "H -0.89 -2.11 0.49", "H -0.54 -3.30 1.75", "H -0.35 -0.96 2.63", "H 2.34 -2.39 2.40", "H 1.93 -1.16 3.61", "H 1.10 -2.72 3.63", "C -0.06 1.00 5.33", "C 0.27 2.02 4.25", "C -0.93 2.35 3.38", "O 1.33 1.54 3.46", "H 0.83 0.77 5.91", "H -0.42 0.07 4.87", "H -0.83 1.37 6.00", "H 0.61 2.95 4.74", "H -0.67 3.09 2.62", "H -1.76 2.74 3.97", "H -1.28 1.44 2.87"], "nearest_atoms_of_the_slab": ["H 0.00 0.00 0.00", "H 0.04 3.35 0.08", "O 2.94 0.54 -0.40", "H 2.79 -0.42 -0.45", "O 0.68 5.55 -1.73", "H 4.17 -2.72 -0.41", "O -0.74 3.79 -0.32", "O -0.61 0.34 -0.71", "O 3.21 5.69 -2.41", "O 4.40 2.32 -1.71", "O 5.00 6.76 -0.73", "O 5.54 -1.03 -2.17", "O 3.27 -2.73 -0.74", "H 5.91 6.73 -0.40", "O 6.50 -2.63 -0.40", "O -1.00 -4.04 -1.72", "O 0.17 -1.68 -2.29", "O 1.82 2.16 -2.17", "Si 1.74 6.31 -2.67", "O 1.52 -3.86 -2.42", "Si -0.71 -0.32 -2.16", "Si 6.85 -1.90 -1.81", "Si 0.05 -3.24 -2.67", "Si -0.55 4.49 -1.76", "O 8.13 -0.91 -1.72", "Si 3.15 1.32 -1.83", "O 5.58 4.66 -2.27", "Si 4.76 6.05 -2.18"]}}, "orbital_levels_from_the_vacuum_eV": {"about": "A thin slab's edges differ from a thick crystal's, and may be those of either face. An empty level within 1.2 eV of the vacuum is left out.", "r²SCAN+rVV10": {"clean_slab_over_the_whole_zone": {"highest_filled": -8.31, "lowest_empty": -1.59}, "free_adsorbate": {"highest_filled": -6.18}, "with_the_adsorbate_on_the_mesh": {"highest_filled": -6.23, "lowest_empty": -1.3, "shares_of_those_on_the_adsorbate": [0.99, 0.13]}}, "HSE06": {"clean_slab_over_the_whole_zone": {"highest_filled": -9.17, "lowest_empty": -1.4}, "free_adsorbate": {"highest_filled": -6.97}, "with_the_adsorbate_on_the_mesh": {"highest_filled": -7.02, "shares_of_those_on_the_adsorbate": [0.99]}}}, "runs_below": "They are those on the slab with its adsorbate, and any that ran out of memory. The references' had like inputs, and are left out with their warnings. The first steps were stopped after six on purpose, which the DFT code can call a failure.", "run_times": ["relaxations with a learned potential, and not DFT (157 atoms): 64 s on one shared H100.", "search for poses with the learned potential PET-MAD-S 1.6.0 and D3 (157 atoms): 2,923 s on 16 vCPUs (AMD EPYC).", "r²SCAN+rVV10 first steps from several poses in the DFT code, 3 runs (157 atoms): 250 to 535 s each on 8 vCPUs (AMD EPYC).", "r²SCAN+rVV10 relaxation, 5 runs (157 atoms): 178 to 459 s each on 8 vCPUs (AMD EPYC).", "run in the DFT code that needed more memory, 4 runs: 194 to 242 s each on 8 vCPUs (AMD EPYC).", "r²SCAN+rVV10 single point, 4 runs (157 atoms): 113 to 165 s each on 16 vCPUs (AMD EPYC).", "rev-vdW-DF2 and RPBE single points, 2 runs (157 atoms): 73 to 81 s each on 8 vCPUs (AMD EPYC).", "HSE06 single point, 2 runs (157 atoms): 13 to 17 s each on one H200.", "ωB97M-V single point, 2 runs (157 atoms): 37 to 44 s each on one H200."]}